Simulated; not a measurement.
{"formula": "SrCaZnP2", "space_group": "Cmc2_1", "property": "self-trapping of a carrier as a small polaron", "of": {"carrier": "hole"}, "method": {"name": "r²SCAN supercell at one k-point, searched from several distortions in PBEsol, with the carrier's self-interaction avoided by taking its energy from an orbital of the distorted, neutral cell and its forces from a run with a twentieth of it", "program": "VASP 6.6.1, with our DFT code for the permittivities", "known_error": "In 34 cases in oxides and halides, of which only three were free holes, it agreed with measurement on whether a carrier traps itself."}, "notes": ["A starting distortion around a single atom was calculated for P, and for no other element.", "Only a few of the crystal's bonds and sites were distorted, so a trap elsewhere isn't ruled out."], "values": {"trapping_energy_eV": 0.0}, "structure": {"cell": {"a": 4.075, "b": 16.369, "c": 7.348}, "sites": [["Sr", "4a", 0, 0.0315, 0], ["Ca", "4a", 0, 0.2065, 0.33], ["Zn", "4a", 0, 0.3789, 0.1061], ["P", "4a", 0, 0.171, 0.7285], ["P", "4a", 0, 0.4235, 0.7988]], "relaxed_in": "r²SCAN", "starting_structure": "a calculated one, made by putting other elements into a structure from the Materials Project or the Crystallography Open Database and relaxing it with the learned potential PET-OMat"}, "ground_state": {"method": "r²SCAN", "program": "our DFT code", "energy_above_hull_meV_per_atom": 62, "magnetic_order": "none"}, "notes_on_the_results": {"notes": ["The supercell has 50 atoms, and its images lie 11.0 Å apart. In that cell, at one mean-value k-point, away from Γ, VASP relaxed two starting distortions with PBEsol, in which none bound the hole, and then the likeliest of them with r²SCAN. In r²SCAN, at that k-point, the undistorted cell's highest filled orbital is 76% on P, 9% on Zn, 8% on Ca and 7% on Sr, counting only what lies within spheres about the atoms.", "No self-trapped hole was found. From the likeliest starting structure it spread too far to count as localised in both functionals, even when the forces that it exerts on the atoms were artificially increased. So the trapping energy is given as 0. A large polaron, wider than the cell, isn't ruled out.", "The remaining notes are on the crystal's structure and ground state.", "The crystal lies 62 meV per atom above another structure of this formula, one from OQMD in space group Cmc2_1 too but with its atoms arranged differently.", "At its size, the gap in r²SCAN is typically 20 to 40% too narrow, by our tests, and can be under half the real one."]}, "run_times": {"this_property": ["Our DFT code, r²SCAN single point (10 atoms, 48 k-points): 10 s on 4 vCPUs (AMD EPYC).", "Our DFT code, r²SCAN DFPT Γ-point phonons, permittivity and Born charges with their ground state (10 atoms, 120 k-points, 630-point k-mesh for the density and further k-points of its own for the field's response): 1.8 min on 16 vCPUs (AMD EPYC).", "pydefect, finite-size charge corrections: 3 s on 4 vCPUs (AMD EPYC)."]}}